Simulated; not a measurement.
{"formula": "K3CePm2Se6", "space_group": "C2/m", "property": "orbital make-up of the electronic states", "method": {"name": "r²SCAN+rVV10, with Löwdin's projections of the states", "program": "our DFT code", "known_error": "In our tests on 61 crystals, our DFT code and VASP agreed within 0.05 eV on a centre and 1 point on a share nine times in ten, but another choice of orbitals often changes a share by 10 to 60% of itself, and typically moves a centre by 0.1 eV, or by 0.3 for an early metal's d and 0.7 for a metal's p."}, "notes": ["Our DFT code projects the states on free atoms' orbitals, made orthogonal by Löwdin's method, and our own script averages over energy, so counts and shares are approximate.", "A shell's centre is the mean energy of the middle 80% of its filled states, over all its element's atoms, and its marks are the means around their 10% and 90% points. Its count includes its share of the bonds, so a formally empty shell has one too.", "Energies are from the valence-band top, and states are counted down to −12 eV, or −17 for K 3p, Ce 5d, Pm 5d and Se 4p. A shell may have gaps between its marks, so its centre is a mean and needn't be a level. Weight in a distant band can pull a mark far out, and the centre too.", "The shares of the highest filled and the lowest empty state are means over any states that are degenerate with them. Those within 0.3 eV can differ, since a flatter band nearby can outweigh that state.", "The rest of the states lies in shells that aren't named, such as most elements' outer s, or in no orbital, as between the atoms. Most metals' empty p shells aren't projected on, so their neighbours' counts and shares take in part of that weight.", "The d shells of Ce and Pm are wide enough to take in part of the neighbours' states, so their weight in the filled states can be too high.", "These states are calculated without spin–orbit coupling, which would split Ce 4f and Se 4p.", "The remaining notes are on the crystal's structure and ground state.", "Pm is calculated as trivalent, with its 4f electrons held in the core, so their moment and levels are left out. Its PAW file is pslibrary's, regenerated with an added f projector that was set by agreement with VASP.", "r²SCAN leaves the 4f electron of trivalent Ce at the Fermi level, which can make an insulator a metal. A partly filled 4f shell has several states in r²SCAN, and a calculation can end in one that is up to 0.1 eV per atom above the lowest.", "r²SCAN+rVV10 can choose the wrong magnetic order, or give one to a crystal that really has none."], "caution": "The crystal's structure or ground state is in some doubt; see the notes after the results.", "values": {"filled_shells": {"K 3p": {"electrons_per_atom": 6.0, "centre_eV": -14.36, "lower_mark_eV": -14.5, "upper_mark_eV": -14.2}, "Ce 5d": {"electrons_per_atom": 1.7, "centre_eV": null, "lower_mark_eV": null, "upper_mark_eV": -2.4}, "Ce 4f": {"electrons_per_atom": 1.2, "centre_eV": -0.23, "lower_mark_eV": -2.1, "upper_mark_eV": 0.0}, "Pm 5d": {"electrons_per_atom": 1.8, "centre_eV": null, "lower_mark_eV": null, "upper_mark_eV": -2.5}, "Se 4p": {"electrons_per_atom": 4.9, "centre_eV": -2.73, "lower_mark_eV": -3.7, "upper_mark_eV": -1.9}}, "shares_within_0.3_eV_of_the_valence_band_top_percent": {"Ce 4f": 99}, "shares_within_0.3_eV_of_the_conduction_band_bottom_percent": {"Ce 4f": 71, "Pm 5d": 17, "Ce 5d": 5, "Se 4p": 3, "the rest": 4}, "shares_of_the_highest_filled_state_percent": {"Ce 4f": 100}, "shares_of_the_lowest_empty_state_percent": {"Pm 5d": 53, "Ce 5d": 25, "Se 4p": 7, "the rest": 15}, "other_spins_edge_below_the_valence_band_top_eV": 1.43, "other_spins_edge_above_the_conduction_band_bottom_eV": 0.05, "top_and_bottom_have_opposite_spins": false}, "structure": {"cell": {"a": 7.466, "b": 12.931, "c": 7.955, "beta": 108.23}, "sites": [["K", "2a", 0, 0, 0], ["K", "4g", 0, 0.3339, 0], ["Ce", "2d", 0, 0.5, 0.5], ["Pm", "4h", 0, 0.1667, 0.5], ["Se", "4i", 0.2346, 0, 0.7132], ["Se", "8j", 0.2393, 0.3318, 0.7133]], "relaxed_in": "r²SCAN+rVV10", "starting_structure": "a calculated one from the Alexandria database"}, "ground_state": {"method": "r²SCAN+rVV10", "program": "our DFT code", "energy_above_hull_meV_per_atom": 0, "magnetic_order_without_the_4f_moments_of_Pm": "ferromagnetic", "kind_of_order_is_decided_in_this_method": false}, "notes_on_the_results": {"notes": ["Part of Ce 5d lies far down, among the s bands, which pull its lower mark down to −11.7 eV, and can pull its centre too, which comes out at −3.83 eV, so neither is given as a value.", "Part of Pm 5d lies far down, among the s bands, which pull its lower mark down to −10.9 eV, and can pull its centre too, which comes out at −3.66 eV, so neither is given as a value.", "The highest energy at which K 3p holds most of the states is −14.23 eV, and the next band begins 0.95 eV above that.", "The remaining notes are on the crystal's structure and ground state.", "The magnetic order is undecided, since the lowest states are too close to rank with confidence.", "The magnetic order is in doubt, since the runs that ranked the orders may have filled the orbitals differently.", "Beside the open 4f shell of trivalent Ce, the gap in r²SCAN+rVV10 usually opens at the 4f levels, and one of this size was typically a third of HSE06's in our tests."]}, "run_times": {"this_property": ["Our DFT code, r²SCAN+rVV10 single point with density of states (12 atoms, 100 k-points, 648-point k-mesh for the density of states, spin-polarised): 3.3 min on 16 vCPUs (Intel Xeon)."]}}